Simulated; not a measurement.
{"formula": "CsRbCl2F8", "space_group": "I-4", "property": "orbital make-up of the electronic states", "method": {"name": "r²SCAN, with Löwdin's projections of the states", "program": "our DFT code", "known_error": "In our tests on 61 crystals, our DFT code and VASP agreed within 0.05 eV on a centre and 1 point on a share nine times in ten, but another choice of orbitals often changes a share by 10 to 60% of itself, and typically moves a centre by 0.1 eV, or by 0.3 for an early metal's d and 0.7 for a metal's p."}, "notes": ["Our DFT code projects the states on free atoms' orbitals, made orthogonal by Löwdin's method, and our own script averages over energy, so counts and shares are approximate.", "A shell's centre is the mean energy of the middle 80% of its filled states, over all its element's atoms, and its marks are the means around their 10% and 90% points. Its count includes its share of the bonds, so a formally empty shell has one too.", "What a shell has below the lowest energy that is counted, as in the 2s bands of N, O and F, is left out, so its count can be short.", "Energies are from the valence-band top, and states are counted down to −12 eV, or −17 for Cs 5p and Rb 4p. A shell may have gaps between its marks, so its centre is a mean and needn't be a level. Weight in a distant band can pull a mark far out, and the centre too.", "The shares of the highest filled and the lowest empty state are means over any states that are degenerate with them. Those within 0.3 eV can differ, since a flatter band nearby can outweigh that state.", "The rest of the states lies in shells that aren't named, such as most elements' outer s, or in no orbital, as between the atoms. Most metals' empty p shells aren't projected on, so their neighbours' counts and shares take in part of that weight.", "The empty d shell of Cs isn't projected on, so the other atoms' shares take in part of that weight.", "These states are calculated without spin–orbit coupling, which would split Cs 5p and Rb 4p.", "The remaining notes are on the crystal's structure and ground state.", "The gap of a halide in r²SCAN is typically 25 to 35% too narrow, by our tests."], "values": {"filled_shells": {"Cs 5p": {"electrons_per_atom": 6.0, "centre_eV": -5.77, "lower_mark_eV": -5.9, "upper_mark_eV": -4.9}, "Rb 4p": {"electrons_per_atom": 6.0, "centre_eV": -8.33, "lower_mark_eV": -8.4, "upper_mark_eV": -7.8}, "Cl 3p": {"electrons_per_atom": 3.5, "centre_eV": -4.67, "lower_mark_eV": -7.1, "upper_mark_eV": -0.2}, "F 2p": {"electrons_per_atom": 5.4, "centre_eV": -2.88, "lower_mark_eV": -6.0, "upper_mark_eV": -1.3}}, "shares_within_0.3_eV_of_the_valence_band_top_percent": {"F 2p": 50, "Cl 3p": 49, "the rest": 1}, "shares_within_0.3_eV_of_the_conduction_band_bottom_percent": {"Cl 3p": 53, "F 2p": 40, "the rest": 7}, "shares_of_the_highest_filled_state_percent": {"Cl 3p": 50, "F 2p": 49, "the rest": 1}, "shares_of_the_lowest_empty_state_percent": {"Cl 3p": 54, "F 2p": 37, "the rest": 9}}, "structure": {"cell": {"a": 6.175, "c": 11.249}, "sites": [["Cs", "2a", 0, 0, 0], ["Rb", "2c", 0, 0.5, 0.25], ["Cl", "2b", 0, 0, 0.5], ["Cl", "2d", 0, 0.5, 0.75], ["F", "8g", 0.0055, 0.294, 0.4942], ["F", "8g", 0.1029, 0.7757, 0.7534]], "relaxed_in": "r²SCAN", "starting_structure": "a calculated one from the Alexandria database"}, "ground_state": {"method": "r²SCAN", "program": "our DFT code", "energy_above_hull_meV_per_atom": 23, "magnetic_order": "none"}, "notes_on_the_results": {"notes": ["The highest energy at which Cs 5p holds most of the states is −5.62 eV, and the next band begins 0.35 eV above that. The highest energy at which Rb 4p holds most of the states is −8.22 eV, and the next band begins 1.00 eV above that."]}, "run_times": {"this_property": ["Our DFT code, r²SCAN single point with density of states (12 atoms, 5×5×5 k-mesh, 10×10×10 k-mesh for the density of states): 27 s on 16 vCPUs (Intel Xeon)."]}}